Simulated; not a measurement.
{"formula": "PtCr2O8", "space_group": "C2/m", "property": "lattice thermal conductivity", "of": {"temperature_K": 300}, "method": {"name": "the phonons' Boltzmann equation with three-phonon, four-phonon and isotope scattering, and wave-like tunnelling between branches, on forces from r²SCAN+rVV10", "program": "The DFT code, phono3py 4.13 and FourPhonon 1.3, with our own scripts for the force constants", "known_error": "In our test of r²SCAN+rVV10 near 300 K on 14 crystals of layers or chains, and none of molecules, it was typically a factor of 1.4 from the measured value, and mostly too high."}, "notes": ["The crystal is taken as perfectly ordered, and any mixing of its elements on one kind of site, as in a solid solution, would usually lower the conductivity, and greatly if their masses differ widely.", "The conductivity is a mean over directions, for the perfect lattice as it is at 0 K, whether or not that survives to this temperature.", "The force constants were fitted to the forces in 128 randomly displaced supercells, with Born charges found by perturbation theory with r²SCAN.", "Across weak bonds the value is the least sure: in three layered crystals, other random supercells moved it by 11 to 24%, and the ratio of the best direction to the worst by up to 37%.", "The strongest bonds set the cubic forces' share, which says little of a loosely held atom.", "The carriers' medians are weighted by the heat that each mode carries, and that of the free path needn't be the product of the other two. These medians follow whichever modes still carry the heat, so more scattering can raise them.", "The carriers' speed along a direction is only its part that way, and the figures that name no direction are of the mean.", "Branches are counted from the lowest at each wavevector.", "The phonons' mesh has 810 wavevectors, and a listed mode's share of the heat is that of all its equivalent wavevectors together. The modes nearest Γ also stand for the longer waves that the mesh misses, so their shares, and those of the lowest frequencies, depend on the mesh. The four-phonon rates are sampled at random, so the lifetime and share of a mode that is scattered mostly that way can be far off.", "Tunnelling between branches is in the conductivity, and is left out of the shares of the heat and of the medians.", "An element's sites are numbered in the order in which the structure lists them.", "Wavevectors q are in the reciprocal axes of the conventional cell.", "The values leave out spin–orbit coupling."], "caution": "The crystal's structure or ground state is in some doubt; see the notes after the results.", "values": {"conductivity_W_per_m_K": 3.7, "conductivity_by_axis_W_per_m_K": {"a": 2.7, "b": 7.3, "c": 1.1}, "isotopically_pure_conductivity_W_per_m_K": 3.7, "conductivity_in_100_nm_grains_W_per_m_K": 2.9, "conductivity_by_axis_within_one_100_nm_grain_W_per_m_K": {"a": 2.2, "b": 5.5, "c": 0.86}, "frequency_below_which_heat_is_carried_in_100_nm_grains_cm-1": {"50%": 65, "90%": 231}, "percent_of_heat_by_the_lowest_three_branches_in_100_nm_grains": 72, "lattice_thermal_diffusivity_mm2_per_s": 1.6, "isochoric_heat_capacity_MJ_per_m3_K": 2.31, "heat_carriers": {"median_free_path_nm": 17, "median_speed_km_per_s": 2.6, "median_lifetime_ps": 5.9, "percent_of_heat_capacity_that_carries_half_the_heat": 1.4}, "heat_carriers_along_the_best_direction": {"median_speed_km_per_s": 2.6, "median_lifetime_ps": 5.7, "percent_of_heat_capacity_that_carries_half_the_heat": 0.98}, "heat_carriers_along_the_worst_direction": {"median_speed_km_per_s": 1.3, "median_lifetime_ps": 10, "percent_of_heat_capacity_that_carries_half_the_heat": 0.32}, "frequency_below_which_heat_is_carried_cm-1": {"50%": 54, "90%": 204}, "percent_of_heat_by_frequency_cm-1": {"0 to 50": 47, "50 to 100": 32, "100 to 150": 7, "150 to 200": 4, "200 to 250": 3, "250 to 300": 2, "300 to 350": 2, "over 350": 4}, "percent_of_heat_by_branch": {"1": 20, "2": 27, "3": 32, "4": 6, "5": 2, "6": 1, "7 to 33": 13}, "modes_that_carry_the_most_heat": [{"branch": 3, "at": "q = (0, 1/9, 0)", "equivalent_wavevectors": 2, "frequency_cm-1": 38, "speed_km_per_s": 5.5, "lifetime_ps": 42, "percent_of_heat": 5.1}, {"branch": 3, "at": "q = (1/5, 1/9, 0)", "equivalent_wavevectors": 4, "frequency_cm-1": 48, "speed_km_per_s": 4.9, "lifetime_ps": 17, "percent_of_heat": 3.0}, {"branch": 3, "at": "q = (0, 1/9, 1/9)", "equivalent_wavevectors": 4, "frequency_cm-1": 42, "speed_km_per_s": 5.1, "lifetime_ps": 17, "percent_of_heat": 3.0}, {"branch": 1, "at": "q = (0, 1/9, 0)", "equivalent_wavevectors": 2, "frequency_cm-1": 14, "speed_km_per_s": 2.4, "lifetime_ps": 92, "percent_of_heat": 2.1}, {"branch": 3, "at": "q = (1/5, 0, 0)", "equivalent_wavevectors": 2, "frequency_cm-1": 32, "speed_km_per_s": 4.0, "lifetime_ps": 20, "percent_of_heat": 1.6}, {"branch": 3, "at": "q = (0, 0, 1/9)", "equivalent_wavevectors": 2, "frequency_cm-1": 17, "speed_km_per_s": 3.3, "lifetime_ps": 38, "percent_of_heat": 1.5}, {"branch": 2, "at": "q = (0, 1/9, 0)", "equivalent_wavevectors": 2, "frequency_cm-1": 22, "speed_km_per_s": 3.2, "lifetime_ps": 34, "percent_of_heat": 1.4}, {"branch": 2, "at": "q = (0, 0, 1/9)", "equivalent_wavevectors": 2, "frequency_cm-1": 15, "speed_km_per_s": 3.0, "lifetime_ps": 40, "percent_of_heat": 1.3}], "heat_capacity_weighted_anharmonic_linewidth_percent_of_frequency": 2.8, "cubic_forces_at_classical_thermal_displacements_percent_of_harmonic": 14, "four_phonon_percent_of_heat_carrying_phonons_scattering": 32, "tunnelling_percent_of_conductivity": 6}, "structure": {"cell": {"a": 8.384, "b": 5.516, "c": 5.968, "beta": 88.48}, "sites": [["Pt", "2a", 0, 0, 0], ["Cr", "4i", 0.3583, 0, 0.2491], ["O", "4i", 0.2307, 0, 0.04], ["O", "4i", 0.2732, 0, 0.4844], ["O", "8j", 0.0238, 0.251, 0.7658]], "relaxed_in": "r²SCAN+rVV10", "starting_structure": "a calculated one, made by putting other elements into a structure from the Materials Project or the Crystallography Open Database and relaxing it with the learned potential PET-OMat"}, "ground_state": {"method": "r²SCAN+rVV10", "program": "dft", "energy_above_hull_meV_per_atom": 27, "magnetic_order": "none"}, "notes_on_the_results": {"notes": ["The conductivity would be 65% higher without four-phonon scattering, and 5% lower in the relaxation-time approximation. The rise without four-phonon scattering is more than those collisions' share suggests, partly since it rests on modes with little other scattering, which are sampled coarsely.", "Our own correction for the longest sound waves, which phono3py's mesh samples poorly, gives 11% of the conductivity.", "The grains' walls are taken to scatter every phonon. The conductivity in grains includes 0.24 W/(m K) of tunnelling, which was calculated again with the walls' scattering added to the modes' widths. The values by axis within one grain include tunnelling.", "Tunnelling isn't calculated again for the mean values without four-phonon scattering and with one isotope of each element, but is held at 0.24 W/(m K).", "By the fitted force constants, the lowest optical mode at Γ is 70 cm⁻¹, with 93% of its kinetic energy on O (88% on O3); and the lowest mode of the waves that double the cell, at the zone-boundary point q = (1, 0, 0), is 26 cm⁻¹, with 88% of its kinetic energy on O (76% on O3) and 12% on Cr. Under 40 cm⁻¹ the fit can be off by tens of cm⁻¹, and can hide a weak instability. A mode can be low because its atoms are heavy, so these shares needn't show which atom is held most loosely.", "A separate calculation of its harmonic spectrum, by frozen waves, found no imaginary mode at its own wavevectors.", "The remaining notes are on the crystal's structure and ground state.", "In our tests on compounds of Rh, Ir, Pd, Pt or Au with oxygen or a halogen, so narrow a gap in r²SCAN+rVV10 was typically 45 to 65% narrower than HSE06's, which may itself be too wide."]}, "run_times": {"this_property": ["Drawing of randomly displaced supercells: 2 s on 4 vCPUs (AMD EPYC).", "r²SCAN+rVV10 single point, 120 runs: from 5 s (55 atoms, 8 k-points) to 22 s (55 atoms, 3×3×3 k-mesh) on 16 vCPUs (AMD EPYC), summing to 21 min.", "r²SCAN+rVV10 single point, 12 runs (33 atoms, 12 k-points): 15 to 18 s each on 4 vCPUs (AMD EPYC), summing to 3.4 min.", "r²SCAN DFPT permittivity and Born charges with their ground state (11 atoms, 180 k-points, further k-points of its own for the field's response): 12 s on 16 vCPUs (AMD EPYC).", "phono3py and FourPhonon, phonon Boltzmann transport with three-phonon scattering and randomly sampled four-phonon processes, after a fit of force constants to given forces (11 atoms, 810 three-phonon q-points): 5.4 min on 16 vCPUs (AMD EPYC).", "Together these used 7.4 vCPU-hours."]}}